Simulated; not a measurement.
{"formula": "HfTiInAl", "space_group": "P4mm", "property": "magnetic ground state among collinear orders", "method": {"name": "r²SCAN", "program": "dft", "known_error": "On metals with no moment on V to Ni or in an f shell in our tests, it told rightly whether a magnet has a net moment or is an antiferromagnet in 4 of 7, gave moments to 7 of 18 that have no magnetic order, and made weak magnets' moments several times too large. Its competing phases and elements may have used any of our builds. Put on one zero, their energies agreed within 0.13 meV per atom in nine of ten, but about one magnetic run in fifty ended in another state."}, "notes": ["The moments are spins alone, and a site's is that within a sphere whose radius is about 0.4 of its atom's shortest bond.", "The values with spin–orbit coupling rest on a further run, with no atom moved and the spins started along c. All the others leave it out."], "caution": "Some of these results are doubtful; see the notes after them.", "values": {"magnetic_order": "ferromagnetic", "kind_of_order_is_decided_in_this_method": false, "net_moment_μB_per_formula_unit": 0.38, "magnetisation_T": 0.059, "site_moments_μB": {"Ti": 0.28}, "spin_polarisation_at_fermi_level_percent": -33, "with_spin_orbit": {"sizes_of_spin_moments_μB": {"Ti": 0.35}, "net_spin_moment_μB_per_formula_unit": 0.48}, "without_it_on_the_same_k_points": {"sizes_of_spin_moments_μB": {"Ti": 0.35}, "net_spin_moment_μB_per_formula_unit": 0.49}, "list_of_orders": [{"order": "spins opposed in all of the Ti–Ti pairs at 2.97 Å and all at 8.48 Å", "energy_meV_per_magnetic_atom": -2.5}, {"order": "spins opposed in all of the Ti–Ti pairs at 2.97 Å and half at 8.48 Å", "energy_meV_per_magnetic_atom": -1.7}, {"order": "spins opposed in all of the Ti–Ti pairs at 2.97 Å and none at 8.48 Å", "energy_meV_per_magnetic_atom": -1.4}, {"order": "parallel spins", "energy_meV_per_magnetic_atom": 0}]}, "structure": {"cell": {"a": 2.974, "c": 8.483}, "sites": [["Hf", "1a", 0, 0, 0], ["Ti", "1a", 0, 0, 0.4598], ["In", "1b", 0.5, 0.5, 0.7195], ["Al", "1b", 0.5, 0.5, 0.2398]], "relaxed_in": "r²SCAN", "starting_structure": "a calculated one from the Alexandria database"}, "ground_state": {"method": "r²SCAN", "program": "dft", "energy_above_hull_meV_per_atom": 38}, "notes_on_the_results": {"notes": ["By their coarse meshes of k-points, the list's energies can be several meV off.", "The polarisation is averaged over about 0.1 eV, and is negative since it favours the minority spin.", "The magnetic order is undecided, since the lowest states are too close to rank with confidence. One of them has opposed spins and no net moment, and the values are for another. DFT often gives a metal weak moments that the real one lacks, so this one's may not be real.", "This is the lowest state found from eight collinear starts. The list's distances and energies, per Ti, are from rougher runs with fewer k-points, on the structure relaxed from parallel spins. With the full k-points, and relaxed only where that promised a gain, the best other state lies within 0.1 meV per Ti of it. The list leaves out further states, from +1.8 up."]}}